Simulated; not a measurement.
{"formula": "AgInO2", "space_group": "R-3m", "property": "relaxed structure and ground state", "method": {"name": "rev-vdW-DF2", "program": "VASP 6.6.1", "in_general": "The crystal is relaxed with density functional theory in VASP, a plane-wave PAW code, using rev-vdW-DF2, a nonlocal van der Waals functional, with spin. DFT starts from a learned potential's guess (PET-MAD or PET-OMat) where that lies near the starting structure, and from the starting structure too where the guess goes far. A few collinear magnetic orders are tried wherever a moment survives, and the relaxation keeps the starting symmetry unless such an order lowers it. All this is at 0 K, for perfectly ordered crystals, without zero-point energy, spin–orbit coupling or a Hubbard U. VASP gives the energies, forces and stresses, and our own optimiser moves the atoms and the cell, with the stress corrected for the finite cutoff."}, "structure": {"cell": {"a": 3.305, "c": 18.993}, "sites": [["Ag", "3a", 0, 0, 0], ["In", "3b", 0, 0, 0.5], ["O", "6c", 0, 0, 0.1097]], "relaxed_in": "rev-vdW-DF2", "starting_structure": "a measured one from the Crystallography Open Database", "before_relaxation": {"space_group": "R-3m", "cell": {"a": 3.277, "c": 18.878}, "sites": [["Ag", "3a", 0, 0, 0], ["In", "3b", 0, 0, 0.5], ["O", "6c", 0, 0, 0.11]]}}, "values": {"volume_Å3_per_atom": 14.97, "density_g_per_cm3": 7.06, "formation_energy_eV_per_atom": -1.144, "band_gap_eV": 0.28, "least_direct_gap_eV": 0.99, "magnetic_order": "none"}, "measured": ["Measured at an unlisted temperature: a = 3.277 Å and c = 18.878 Å (Köhler and Jansen, Journal of Solid State Chemistry, 1987; COD 1509397). The relaxed volume is 2.3% larger. In the measured cell, the relaxed fractional coordinates put every atom within 0.01 Å of its measured place."], "notes_on_the_results": {"notes": ["Relaxed AgInO₂: space group R-3m, 4 atoms in the primitive cell, 14.97 Å³ per atom, 7.06 g/cm³", "Neighbours: Ag has 2 O at 2.08 Å (180° apart). In has 6 O at 2.19 Å [InO₆ octahedron, angles 82 to 98°]. O has 1 Ag at 2.08 Å and 3 In at 2.19 Å. The shortest Ag–Ag distance is 3.30 Å, In–In 3.30 Å and Ag–In 3.70 Å.", "Formation energy: −1.144 eV per atom, from fcc Ag (space group Fm-3m), tetragonal In (space group I4/mmm) and O₂ molecules.", "Magnetism: no moments. No lower state came from starting with parallel or opposed spins.", "Band gap (rev-vdW-DF2): 0.28 eV, indirect, from a point near k = (0.12, 0.44, 1) to Γ. The least direct gap is 0.99 eV, at Γ. Here k is in the reciprocal axes of the conventional cell."]}, "run_times": {"this_calculation": ["VASP, rev-vdW-DF2 single point, 6 runs: from 17 s (4 atoms, 196 k-points, light settings) to 50 s (8 atoms, 100 k-points, spin-polarised, light settings) on 16 vCPUs, summing to 2.7 min.", "The learned potential PET-OMat, finite-difference Hessian to precondition DFT's relaxation (4 atoms): 7 s on 4 vCPUs (AMD EPYC).", "VASP, rev-vdW-DF2 relaxation (4 atoms, 196 k-points, 3 steps): 55 s on 16 vCPUs (AMD EPYC).", "VASP, rev-vdW-DF2 single point with band energies (4 atoms, 400 k-points, bands at 247 k-points): 48 s on 16 vCPUs (AMD EPYC).", "Together these used 71 vCPU-minutes."]}}